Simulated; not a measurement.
{"fragment": "CH3", "formula": "CH3", "covered_by": "(Cp)*, 5 in the cell, or 3.2 a nm²", "abbreviations": {"Cp": "cyclopentadienyl, C5H5"}, "face": "IrSi(011)", "about": "Part of a network of reactions for the thermal atomic layer deposition of IrSi on itself. The slab was cut from the crystal at rev-vdW-DF2's lattice (a = 5.556, b = 3.295, c = 6.265 Å), and is 7.4 Å thick, with its lowest 50% of atoms held and Si outermost. In rev-vdW-DF2 it had the lowest surface energy, by only 1 to 3%, of 38 endings of 9 low-index faces that aren't polar, each in its smallest cell, at chemical potentials midway between those of the film's equilibria with its two neighbouring solids. In rev-vdW-DF2's tests of this slab with Cl, CO and an adatom, a finer k-mesh than the energies' moved an energy of adsorption by up to 0.03 eV (1.6%), and more held layers by 0.07 eV (4.1%), where the percentages are of those energies' mean size.", "method": "Plane-wave PAW DFT in our DFT code. rev-vdW-DF2 made the structures and vibrations, from starts that learned potentials proposed, and r²SCAN+rVV10, optB88-vdW and RPBE are single points on those structures. optB88-vdW is close kin to rev-vdW-DF2, so their agreement shows little. RPBE has no dispersion, so it binds large fragments too weakly, to the slab and to each other. A star marks what is adsorbed. Energies are electronic, with no zero-point energy unless they say so. PET-MAD ran with D3 dispersion. The slab is Ir48Si48, with its lowest 48 atoms held, in a cell of 1.57 nm² by 25 Å, with a dipole correction. Its k-mesh is 2×2 shifted for structures and 2×2 shifted for energies, which are extrapolated from a Gaussian smearing of 0.2 eV. Each energy had a search for lower electronic states. rev-vdW-DF2's also tested for a magnet, and the other methods have spin only where it found one. In a bond or a structure the slab's atoms are marked (s) and the layer's (l), and z is from the slab's highest atom under the layer alone. Atoms count as bonded within 1.22 times the sum of their covalent radii plus 0.1 Å, and hollows of different stacking aren't told apart. Wavenumbers are with the slab held still, so by the reduced mass the stretch of a bond to one of its atoms is too low, by up to about half where that atom is much the lighter. The layer is held still too, so the stretch of a heavy atom's bond to one of its light atoms can be several times too low. The layer's copies are spectators, and whatever the equation names is added to them. Every structure has that same count, which stay whole on the slab but are arranged anew, and its energy is taken against the layer alone, as its own search arranged it, which needn't be the lowest way. What is added can squeeze the spectators into the rest of a small cell, which can cost more than on a wide face at this coverage. Only a metal atom that is added, bare or in a complex, may bond to spectators, and not if one of its ligands is their like. Any other bond to one counts as another species, and so as another step. Whether such a layer would form, or last at a process's temperature, isn't tested here.", "the_layer_alone_in_rev-vdW-DF2": {"copies_by_their_bonds": {"C to 1 Ir; C to 1 Si (×2)": 3, "C to 1 Si": 2}}, "known_errors": ["Against 9 binding energies of H, O and small molecules on Ru, Rh and Ir, derived from measurements, the mean absolute error was 0.33 eV (29% of the mean size) in rev-vdW-DF2, 0.49 (43%) in r²SCAN+rVV10, 0.33 (29%) in optB88-vdW and 0.29 (25%) in RPBE. In rev-vdW-DF2, all of them were too strong. RPBE's error is mostly that of NH₃ and two alkanes, which it binds too weakly or not at all. In rev-vdW-DF2, 7 differences between them of over 0.2 eV (0.61 on average) were 25% off, and 100% had the right sign. So rev-vdW-DF2 missed our pass mark (0.2 eV and 25%, with differences under 50% off and 85% right in sign). Trends between faces are barely tested. No measured case had a halogen, a precursor or a large ligand, or was on Mo or a compound.", "That check is of clean faces. Among spectators only two values were checked, water's binding among O on Ru and CO's barrier to burning among O on Rh (with 0.44 of a layer, against the measured 0.5), and the mean absolute error was 0.18 eV (20% of the mean size) in rev-vdW-DF2, 0.33 (37%) in r²SCAN+rVV10, 0.18 (21%) in optB88-vdW and 0.27 (30%) in RPBE. These are too few for a pass.", "A lower arrangement may exist. A fragment that is no step's reactant has seldom had such a start.", "Of 161 random states and tops on covered faces, a search twice as long from another seed found one lower by over 0.1 eV for 29 (18%), by 1.12 eV at most, and only a higher one for 25. It found one for 1 of the 2 that had none.", "In 14 random cases with no spin in the narrower cells, VASP's r²SCAN+rVV10 gave the saddles' heights over their two ends within 0.008 eV of this program's on average (1.0% of their mean size), and 0.04 eV at worst."], "search": "The learned potential PET-MAD relaxed 56 starts, and then 32 changes to the lowest. Some were set aside, as a spectator broke up (4 starts). Another learned potential relaxed the lowest again. DFT relaxed 4 of the proposed structures.", "reaction": "CH3(g) → CH3*", "its_energy_eV": {"covered": {"rev-vdW-DF2": -2.17, "r²SCAN+rVV10": -2.01, "optB88-vdW": -2.3, "RPBE": -1.77, "range": "0.53 eV, 26% of their mean size (0.29 eV without RPBE)", "signs": "agree"}, "clean": {"rev-vdW-DF2": -2.7, "r²SCAN+rVV10": -2.71, "optB88-vdW": -2.66, "RPBE": -2.3}}, "rise_from_the_clean_face_eV": {"rev-vdW-DF2": 0.54, "r²SCAN+rVV10": 0.7, "optB88-vdW": 0.35, "RPBE": 0.53, "range": "0.35 eV, 66% of their mean size (0.35 eV without RPBE)", "signs": "agree"}, "in_rev-vdW-DF2": {"bonded": "C to 1 Si", "bonded_on_the_clean_face": "C to 1 Si", "bonds_to_the_slab_Å": {"C1–Si(s)": [1.9]}, "own_bonds_Å": {"C1–H2": 1.1, "C1–H3": 1.1, "C1–H4": 1.1}, "bader_charge_e": -0.64, "bader_charges_e": {"C1": -0.69, "H2": 0.01, "H3": 0.01, "H4": 0.03}, "work_function_eV": {"the_layer_alone": 4.48, "with_it": 4.51}, "to_the_nearest_spectators_Å": ["H2–H(l) 2.15", "H4–H(l) 2.45", "H3–H(l) 2.74"], "structure_Å": "C1 0.00 0.00 1.87; H2 0.10 -0.95 2.41; H3 0.78 0.69 2.22; H4 -0.99 0.42 2.10; Si(s) 0.13 -0.23 -0.01; H(l) 0.34 -2.99 1.78; H(l) -2.11 2.60 1.89; H(l) 1.59 3.18 3.04"}, "notes": ["Some of the clean face's values are from a cell of another width."], "run_times": ["a search for a fragment's layers with the learned potential PET-MAD (196 atoms): 4,576 s on 16 vCPUs (AMD EPYC).", "anneals by molecular dynamics, and relaxations with a learned potential, and not DFT (146 atoms): 101 s on one shared H100.", "relaxations with a learned potential, and not DFT, 2 runs (146 to 150 atoms): 2 to 3 s each on one shared H100.", "rev-vdW-DF2 relaxation of a slab in our DFT code, 8 runs (146 to 150 atoms): 249 to 726 s each on 16 vCPUs (AMD EPYC).", "rev-vdW-DF2 single point on a slab in our DFT code, with a search for lower electronic states, 3 runs (146 to 150 atoms): 50 to 537 s each on 16 vCPUs (AMD EPYC).", "a search for a fragment's poses with the learned potential PET-MAD (100 atoms): 316 s on 16 vCPUs (AMD EPYC).", "a search for a fragment's poses among spectators with the learned potential PET-MAD (150 atoms): 843 s on 16 vCPUs (AMD EPYC).", "r²SCAN+rVV10 single point on a slab in our DFT code, with a search for lower electronic states, 2 runs (146 to 150 atoms): 225 to 253 s each on 16 vCPUs (AMD EPYC).", "optB88-vdW single point on a slab in our DFT code, with a search for lower electronic states, 2 runs (146 to 150 atoms): 84 to 87 s each on 16 vCPUs (AMD EPYC).", "RPBE single point on a slab in our DFT code, with a search for lower electronic states, 2 runs (146 to 150 atoms): 42 to 49 s each on 16 vCPUs (AMD EPYC, Intel Xeon).", "rev-vdW-DF2 force constants of an adsorbate by finite differences in our DFT code (150 atoms): 954 s on 16 vCPUs (AMD EPYC)."]}